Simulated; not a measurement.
{"formula": "Ag3Zn2F7", "space_group": "I4/mmm", "property": "effective masses", "method": {"name": "r²SCAN without spin–orbit coupling or phonons, as the bare bands' conductivity masses, averaged over each edge's carriers at 300 K", "program": "The DFT code and BoltzTraP2 26.3.1"}, "notes": ["A carrier's mass is the harmonic mean over directions.", "The distance to the next band is the least at one k-point, among the states within 0.1 eV of the edge.", "Values are capped at 50 mₑ. A heavier mass is only rough, and the interpolation's noise can make it far too light.", "Coordinates of k are in the reciprocal axes of the conventional cell.", "The remaining notes are on the crystal's structure and ground state.", "r²SCAN puts Cu's and Ag's filled d levels too high, so such a compound's gap is typically 1 to 2 eV too narrow, and can close."], "caution": "Some of these results are doubtful; see the notes after them.", "structure": {"cell": {"a": 3.99, "c": 19.925}, "sites": [["Ag", "2a", 0, 0, 0], ["Ag", "4e", 0, 0, 0.1856], ["Zn", "4e", 0, 0, 0.3991], ["F", "2b", 0, 0, 0.5], ["F", "4e", 0, 0, 0.2995], ["F", "8g", 0, 0.5, 0.0972]], "relaxed_in": "r²SCAN", "starting_structure": "a calculated one from the Alexandria database"}, "values": {"electron_mass_mₑ": 0.44, "electron_masses_by_direction_mₑ": {"in the ab plane": 0.45, "along c": 0.43}, "electron_density_of_states_mass_mₑ": 0.44, "effective_density_of_conduction_states_at_300_K_per_cm3": 7.3e+18, "conduction_bottom_at": "Γ", "distance_to_the_next_conduction_band_eV": 1.89, "hole_mass_mₑ": 7.8, "hole_masses_by_direction_mₑ": {"in the ab plane": 5.4, "along c": "over 50"}, "hole_density_of_states_mass_mₑ": 13, "effective_density_of_valence_states_at_300_K_per_cm3": 1.2e+21, "valence_top_at": "zone-boundary point k = (0.5, 0, 0.5)", "distance_to_the_next_valence_band_eV": 0.0}, "ground_state": {"method": "r²SCAN", "program": "dft", "energy_above_hull_meV_per_atom": 37, "magnetic_order": "none"}, "notes_on_the_results": {"notes": ["Holes, whose edge lies at the zone-boundary point k = (0.5, 0, 0.5): 5.42 mₑ in the ab plane and 59 along c, with a harmonic mean of 7.77. Their density-of-states mass, with all bands and valleys, is 13.3 mₑ. At the edge's own wavevector, the next band lies 0.07 eV lower. Among the states within 0.1 eV of the edge, that vertical distance falls to zero.", "The gap of these bands, 1.68 eV, is well under HSE06's with spin–orbit coupling, 3.15, so their edges may be other states than the real ones, or have other shapes."], "on_the_method": {"known_error": "We have no test on bands as narrow as its holes', whose masses depend strongly on the functional, and whose real carriers often hop as small polarons."}}, "run_times": {"this_property": ["r²SCAN single point with band energies, 2 runs (12 atoms, 64 k-points): 9 s (bands at 54 k-points) and 10 s (bands at 60 k-points) on 4 vCPUs (AMD EPYC).", "r²SCAN single point with band energies, 3 runs (12 atoms, 64 k-points): from 9 s (bands at 188 k-points) to 13 s (bands at 320 k-points) on 16 vCPUs (AMD EPYC), summing to 34 s.", "BoltzTraP2, band interpolation and Boltzmann transport (12 atoms, 7 bands, 262 irreducible k-points): 7 s on 4 vCPUs (Intel Xeon).", "Together these used 11 vCPU-minutes."]}}